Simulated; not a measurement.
{"formula": "ZrTi2NiIr2Al3", "space_group": "Amm2", "property": "relaxed structure and formation energy", "method": {"name": "r²SCAN", "program": "dft", "known_error": "On alloys and other crystals with few anions or none in our tests, it missed measured formation enthalpies by 0.05 eV per atom and volumes by 1.5% on average. Its competing phases and elements may have used any of our builds. Put on one zero, their energies agreed within 0.13 meV per atom in nine of ten, but about one magnetic run in fifty ended in another state."}, "notes": ["A learned potential took the relaxation's first steps, and DFT finished it. No distortion of lower symmetry was looked for, except any that an order of spins or orbitals brings, so the crystal may be unstable against one.", "The values with spin–orbit coupling rest on a further run, with no atom moved. All the others leave it out.", "The hull is built from a list of measured and predicted phases of these elements, in the same method. Most of those were relaxed by a learned potential and then loosely by DFT, which in a few left the potential's cell as it was.", "In our tests the cohesive energies of 22 transition metals missed by 0.4 eV per atom on average, and a compound carries its elements' errors in proportion.", "The states at the Fermi level are averaged over about 0.1 eV.", "A label such as Al1 counts that element's sites, in the structure's order.", "Our list of phases has no other structure of this formula, so none was compared."], "values": {"formation_energy_eV_per_atom": -0.845, "energy_above_hull_meV_per_atom": 52, "cohesive_energy_eV_per_atom": 5.82, "band_gap_eV": 0.0, "states_at_fermi_level_per_eV_per_atom": 0.18, "unenhanced_sommerfeld_coefficient_mJ_per_K2_per_mol_of_atoms": 0.43, "density_g_per_cm3": 8.51, "volume_Å3_per_atom": 15.42, "magnetic_order": "none", "formation_energy_with_spin_orbit_eV_per_atom": -0.844, "band_gap_with_spin_orbit_eV": 0.0, "states_at_fermi_level_with_spin_orbit_per_eV_per_atom": 0.19, "dimensions_of_bonding": 3, "is_polar": true, "nearest_neighbours_Å": {"Ni–Al": 2.39, "Ir–Al": 2.6, "Ti–Ir": 2.65, "Zr–Ir": 2.76}, "neighbours": {"Zr": "4 Ir at 2.76 Å, 1 Ni at 2.79 Å, 6 Al (2 at 2.96 and 4 at 2.98 Å) and 2 Zr at 3.11 Å", "Ti": "4 Ir (2 at 2.65 and 2 at 2.69 Å), 1 Ni at 2.84 Å, 6 Al (2 at 2.89 and 4 at 2.93 Å) and 2 Ti at 3.11 Å", "Ni": "6 Al (2 at 2.39 and 4 at 2.44 Å), 1 Zr at 2.79 Å and 2 Ti at 2.84 Å", "Ir": "3 Al (1 at 2.60, 1 at 2.74 and 1 at 2.76 Å), 4 Ti (2 at 2.65 and 2 at 2.69 Å), 2 Zr at 2.76 Å and 2 Ir at 3.11 Å", "Al1": "2 Ni at 2.39 Å (81° apart), 2 Ir at 2.76 Å, 4 Ti at 2.93 Å, 2 Zr at 2.96 Å and 4 Al (2 at 3.11 and 2 at 3.17 Å)", "Al2": "2 Ni at 2.44 Å, 2 Ir at 2.60 and 2.74 Å, 4 Ti (2 at 2.89 and 2 at 2.93 Å), 2 Zr at 2.98 Å and 3 Al (2 at 3.11 and 1 at 3.17 Å)"}, "shortest_distances_of_other_pairs_Å": {"Ni–Ni": 3.11, "Zr–Ti": 3.8}, "lowest_mixture_of_other_formulas": [{"formula": "Ti13Ir8Al9", "space_group": "R3m", "share_of_atoms": 0.397, "formation_energy_eV_per_atom": -0.921, "structure_is_by_analogy": true}, {"formula": "Zr6Ir5Al7", "space_group": "P6_3/mcm", "share_of_atoms": 0.333, "formation_energy_eV_per_atom": -1.01, "structure_is_by_analogy": true}, {"formula": "Ni2TiAl", "space_group": "Fm-3m", "share_of_atoms": 0.153, "formation_energy_eV_per_atom": -0.636, "structure_is_from": "the Materials Project"}, {"formula": "NiAl", "space_group": "Pm-3m", "share_of_atoms": 0.069, "formation_energy_eV_per_atom": -0.676, "structure_is_from": "the Materials Project"}, {"formula": "Ir2TiAl", "space_group": "I4/mmm", "share_of_atoms": 0.048, "formation_energy_eV_per_atom": -1.078, "structure_is_from": "OQMD"}], "energy_above_that_mixture_meV_per_atom": 52}, "structure": {"cell": {"a": 3.108, "b": 12.526, "c": 7.128}, "sites": [["Zr", "2a", 0, 0, 0], ["Ti", "4d", 0, 0.1962, 0.4072], ["Ni", "2a", 0, 0, 0.6081], ["Ir", "4e", 0.5, 0.1713, 0.1084], ["Al", "2b", 0.5, 0, 0.3526], ["Al", "4e", 0.5, 0.1331, 0.7301]], "relaxed_in": "r²SCAN", "before_relaxation": {"source": "a calculated one from the Open Quantum Materials Database", "space_group": "Amm2", "cell": {"a": 3.111, "b": 12.594, "c": 7.157}, "sites": [["Zr", "2a", 0, 0, 0], ["Ti", "4d", 0, 0.1958, 0.4085], ["Ni", "2a", 0, 0, 0.6087], ["Ir", "4e", 0.5, 0.1717, 0.1098], ["Al", "2b", 0.5, 0, 0.3514], ["Al", "4e", 0.5, 0.1339, 0.732]]}}, "notes_on_the_results": {"notes": ["The formation energy is relative to ω-Zr (lower in r²SCAN than its usual form), ω-Ti (lower in r²SCAN than its usual form), ferromagnetic fcc Ni, fcc Ir and fcc Al.", "No lower state came from starting with parallel spins."]}, "run_times": {"relaxation_and_ground_state": ["The learned potential PET-OMat, first guess at the structure, which DFT may not use (9 atoms): 10 s on 4 vCPUs (AMD EPYC).", "r²SCAN single point, 5 runs (9 atoms): from 13 s (275 k-points, light settings) to 25 s (275 k-points, spin-polarised, light settings) on 4 vCPUs (AMD EPYC), summing to 1.7 min.", "r²SCAN relaxation (9 atoms, 288 k-points, 5 steps): 11 s on 16 vCPUs (AMD EPYC).", "r²SCAN single point with band energies (9 atoms, 336 k-points, bands at 258 k-points): 11 s on 16 vCPUs (AMD EPYC).", "r²SCAN single point with density of states (9 atoms, 150 k-points, 1,200-point k-mesh for the density of states): 12 s on 16 vCPUs (AMD EPYC).", "r²SCAN+SOC single point with density of states (9 atoms, 150 k-points, 1,200-point k-mesh for the density of states): 35 s on 16 vCPUs (AMD EPYC).", "Together these used 26 vCPU-minutes."]}}